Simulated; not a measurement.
{"formula": "BaRu2Al9", "space_group": "P6/mmm", "property": "plasma frequency and Fermi velocity", "method": {"name": "r²SCAN", "program": "The DFT code and BoltzTraP2 26.3.1", "known_error": "In our tests on 28 metals, its plasma frequencies missed the measured ones by 13% in the median and were mostly too high, most of all in the magnets Fe and FeSn, at 1.7 and 2.6 times the measured."}, "notes": ["BoltzTraP2 interpolated the bands from 90 irreducible k-points. The sums over the Fermi surface are at 300 K, without spin–orbit coupling. The plasma frequency is Drude's, unscreened. All electrons are taken to have one mean free path λ, which isn't calculated. Correlations that make electrons heavier are left out."], "structure": {"cell": {"a": 8.163, "c": 4.018}, "sites": [["Ba", "1a", 0, 0, 0], ["Ru", "2c", "1/3", "2/3", 0], ["Al", "3f", 0.5, 0, 0], ["Al", "6m", 0.2144, 0.4288, 0.5]], "relaxed_in": "r²SCAN", "starting_structure": "a calculated one from the Alexandria database"}, "values": {"plasma_frequency_eV": 3.63, "rms_fermi_velocity_1e5_m_per_s": 4.99, "resistivity_times_mean_free_path_1e-16_ohm_m2": 20.1, "lowest_plasma_frequency_eV": 3.07, "highest_plasma_frequency_eV": 4.56, "resistivity_times_mean_free_path_along_best_axis_1e-16_ohm_m2": 13.5, "resistivity_times_mean_free_path_along_worst_axis_1e-16_ohm_m2": 26.7}, "ground_state": {"method": "r²SCAN", "program": "dft", "energy_above_hull_meV_per_atom": 36, "magnetic_order": "none"}, "notes_on_the_results": {"notes": ["The plasma frequency is 3.07 eV in the ab plane and 4.56 along c, with a root mean square of 3.63. On their own k-mesh, these sums have 0.39 states per eV and atom at the Fermi level.", "The resistivity times λ is 26.7 × 10⁻¹⁶ Ω m² in the ab plane and 13.5 along c, with a harmonic mean of 20.1."]}, "run_times": {"this_property": ["r²SCAN single point with band energies (12 atoms, 250 k-points, bands at 49 k-points): 10 s on 4 vCPUs (AMD EPYC).", "r²SCAN single point with band energies, 2 runs (12 atoms, 250 k-points): 5 s (bands at 90 k-points) and 14 s (bands at 320 k-points) on 16 vCPUs (AMD EPYC).", "BoltzTraP2, band interpolation and Boltzmann transport, 2 runs (12 atoms): 4 s (5 bands, 49 irreducible k-points) and 5 s (6 bands, 90 irreducible k-points) on 4 vCPUs (AMD EPYC).", "Together these used 6.3 vCPU-minutes."]}}